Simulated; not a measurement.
{"material": "amorphous Pr₀.₆Mg₀.₄O₁.₃ on GaN", "family": "amorphous insulators on GaN and silicon carbide", "design": {"channel": "GaN", "host": "Pr", "guest": "Mg", "share": 0.4, "nitrogen": 0}, "what": "one periodic stack of amorphous Pr₀.₆Mg₀.₄O₁.₃ and GaN(0001), with two interfaces", "formula": "Ga120Mg19Pr28H18N120O70", "method": "Quenched from the melt with the learned potential PET-MAD, and partly relaxed in r²SCAN (our DFT code) with the channel's inner planes held. The barriers use this stack's line-up, HSE06 edges for the channel, and dielectric-dependent PBE0 edges for the vibrating glass. The channel is two mirrored halves, whose backs are capped with hydrogen and face each other across a gap.", "check_against_measurements": {"summary": "Barriers for holes were compared with 18 photoemission values from three groups, mostly of simple oxides on GaN. A change of insulator within one group's values was 0.63 eV off, against 1.03 eV for predicting no change, but among the metal oxides alone it was hardly better than predicting no change. Barriers for electrons failed the same check (1.6 eV off, no better than no change), and oxynitrides, the interface's own dipole and the other properties are unchecked.", "properties": {"barrier for holes": {"bar": "missed, with an error in a change of 0.63 eV, where 0.5 was allowed and predicting no change gives 1.03", "least_change_taken_as_resolved": "0.65 eV"}}, "failed": {"barrier for electrons": "an error in a change of 1.63 eV, against a bar of 0.50 and 1.60 for predicting no change"}}, "known_limit": "Against 12 measured cases on GaN and SiC, ten of this method's conduction edges were within about 0.8 eV, as often high as low. MgO's was about 3 eV too low, and that of an oxide of Al and Ti 1.5 eV too high. So a change in the barrier for electrons between insulators was no better than predicting none. Where our DFT code holds a lanthanide's 4f shell in the core, it uses pslibrary's PAW files with an added f projector. That projector was set by agreement with VASP, so a repeat in VASP isn't wholly independent.", "caveats": ["The learned potential treated Pr as La. DFT has Pr with its 4f shell in the core, so the edges leave out any 4f levels.", "By our own rule, a cell is partly crystallised if its cations' strongest Bragg peak is over half a perfect crystal's. Glassy ones have 0.15 to 0.4 of it, and some lie between.", "The hybrid's gaps of these glasses can miss those of real films by about 2 eV either way. Silica's is 9.9 eV against a measured 8.9 (Afanas'ev and Stesmans, 2000), and MgO's barriers on GaN are 2.3 eV for holes and 0.1 for electrons, against a measured 1.2 and 2.8 (Supardan and colleagues, 2019)."], "quench_ps": 13.8, "partly_crystallised": false, "strongest_bragg_peak_of_the_cations": 0.254, "barriers_ev": {"electrons": 0.996, "holes": 0.896}, "r2scan_gap_at_one_k_point_ev": 2.42, "largest_force_left_ev_angstrom": 0.047, "structure_from_learned_potential": {"lattice_angstrom": [[9.567, 5.524, 0.0], [-9.567, 5.524, 0.0], [0.0, 0.0, 47.846]], "sites_fractional": [["Ga", 1.0, 0.5059, 0.5862], ["Ga", 0.1659, 0.8321, 0.5836], ["Ga", 0.9927, 0.9993, 0.5739], ["Ga", 0.1632, 0.3307, 0.5869], ["Ga", 0.3314, 0.6617, 0.5882], ["Ga", 0.3335, 0.167, 0.5862], ["Ga", 0.4986, 0.4978, 0.5866], ["Ga", 0.6615, 0.8319, 0.5875], ["Ga", 0.4942, 0.9962, 0.5902], ["Ga", 0.6623, 0.3298, 0.5883], ["Ga", 0.8295, 0.6675, 0.5888], ["Ga", 0.828, 0.1637, 0.5868], ["N", 0.1678, 0.6661, 0.5723], ["N", 0.3339, 0.0005, 0.5731], ["N", 0.1644, 0.1658, 0.572], ["N", 0.33, 0.4955, 0.5733], ["N", 0.4953, 0.8319, 0.5742], ["N", 0.4985, 0.3319, 0.573], ["N", 0.6654, 0.6676, 0.5735], ["N", 0.8252, 0.9982, 0.5715], ["N", 0.6607, 0.1624, 0.5742], ["N", 0.8291, 0.501, 0.5742], ["N", 0.9947, 0.831, 0.572], ["N", 0.9962, 0.3331, 0.5737], ["Ga", 0.1675, 0.6655, 0.5319], ["Ga", 0.3352, 0.0006, 0.5323], ["Ga", 0.1706, 0.1705, 0.5307], ["Ga", 0.3335, 0.5003, 0.5326], ["Ga", 0.4986, 0.8333, 0.5332], ["Ga", 0.5009, 0.334, 0.5324], ["Ga", 0.6668, 0.667, 0.5328], ["Ga", 0.828, 0.9997, 0.5304], ["Ga", 0.6648, 0.1659, 0.5331], ["Ga", 0.8322, 0.4996, 0.533], ["Ga", 0.9989, 0.829, 0.5306], ["Ga", 0.9995, 0.3334, 0.5327], ["N", 0.0, 0.5, 0.5188], ["N", 0.1667, 0.8333, 0.5188], ["N", 0.0, 0.0, 0.5188], ["N", 0.1667, 0.3333, 0.5188], ["N", 0.3333, 0.6667, 0.5188], ["N", 0.3333, 0.1667, 0.5188], ["N", 0.5, 0.5, 0.5188], ["N", 0.6667, 0.8333, 0.5188], ["N", 0.5, 0.0, 0.5188], ["N", 0.6667, 0.3333, 0.5188], ["N", 0.8333, 0.6667, 0.5188], ["N", 0.8333, 0.1667, 0.5188], ["Ga", 0.0, 0.5, 0.4778], ["Ga", 0.1667, 0.8333, 0.4778], ["Ga", 0.0, 0.0, 0.4778], ["Ga", 0.1667, 0.3333, 0.4778], ["Ga", 0.3333, 0.6667, 0.4778], ["Ga", 0.3333, 0.1667, 0.4778], ["Ga", 0.5, 0.5, 0.4778], ["Ga", 0.6667, 0.8333, 0.4778], ["Ga", 0.5, 0.0, 0.4778], ["Ga", 0.6667, 0.3333, 0.4778], ["Ga", 0.8333, 0.6667, 0.4778], ["Ga", 0.8333, 0.1667, 0.4778], ["N", 0.1667, 0.6667, 0.4645], ["N", 0.3333, 1.0, 0.4645], ["N", 0.1667, 0.1667, 0.4645], ["N", 0.3333, 0.5, 0.4645], ["N", 0.5, 0.8333, 0.4645], ["N", 0.5, 0.3333, 0.4645], ["N", 0.6667, 0.6667, 0.4645], ["N", 0.8333, 1.0, 0.4645], ["N", 0.6667, 0.1667, 0.4645], ["N", 0.8333, 0.5, 0.4645], ["N", 0.0, 0.8333, 0.4645], ["N", 1.0, 0.3333, 0.4645], ["Ga", 0.1667, 0.6667, 0.4236], ["Ga", 0.3333, 1.0, 0.4236], ["Ga", 0.1667, 0.1667, 0.4236], ["Ga", 0.3333, 0.5, 0.4236], ["Ga", 0.5, 0.8333, 0.4236], ["Ga", 0.5, 0.3333, 0.4236], ["Ga", 0.6667, 0.6667, 0.4236], ["Ga", 0.8333, 1.0, 0.4236], ["Ga", 0.6667, 0.1667, 0.4236], ["Ga", 0.8333, 0.5, 0.4236], ["Ga", 0.0, 0.8333, 0.4236], ["Ga", 1.0, 0.3333, 0.4236], ["N", 0.0, 0.5, 0.4102], ["N", 0.1667, 0.8333, 0.4102], ["N", 0.0, 0.0, 0.4102], ["N", 0.1667, 0.3333, 0.4102], ["N", 0.3333, 0.6667, 0.4102], ["N", 0.3333, 0.1667, 0.4102], ["N", 0.5, 0.5, 0.4102], ["N", 0.6667, 0.8333, 0.4102], ["N", 0.5, 0.0, 0.4102], ["N", 0.6667, 0.3333, 0.4102], ["N", 0.8333, 0.6667, 0.4102], ["N", 0.8333, 0.1667, 0.4102], ["Ga", 0.0, 0.5, 0.3693], ["Ga", 0.1667, 0.8333, 0.3693], ["Ga", 0.0, 0.0, 0.3693], ["Ga", 0.1667, 0.3333, 0.3693], ["Ga", 0.3333, 0.6667, 0.3693], ["Ga", 0.3333, 0.1667, 0.3693], ["Ga", 0.5, 0.5, 0.3693], ["Ga", 0.6667, 0.8333, 0.3693], ["Ga", 0.5, 0.0, 0.3693], ["Ga", 0.6667, 0.3333, 0.3693], ["Ga", 0.8333, 0.6667, 0.3693], ["Ga", 0.8333, 0.1667, 0.3693], ["N", 0.1667, 0.6667, 0.3559], ["N", 0.3333, 1.0, 0.3559], ["N", 0.1667, 0.1667, 0.3559], ["N", 0.3333, 0.5, 0.3559], ["N", 0.5, 0.8333, 0.3559], ["N", 0.5, 0.3333, 0.3559], ["N", 0.6667, 0.6667, 0.3559], ["N", 0.8333, 1.0, 0.3559], ["N", 0.6667, 0.1667, 0.3559], ["N", 0.8333, 0.5, 0.3559], ["N", 0.0, 0.8333, 0.3559], ["N", 1.0, 0.3333, 0.3559], ["H", 0.3333, 1.0, 0.3346], ["H", 0.1667, 0.1667, 0.3346], ["H", 0.3333, 0.5, 0.3346], ["H", 0.5, 0.8333, 0.3346], ["H", 0.6667, 0.6667, 0.3346], ["H", 0.6667, 0.1667, 0.3346], ["H", 0.8333, 0.5, 0.3346], ["H", 0.0, 0.8333, 0.3346], ["H", 1.0, 0.3333, 0.3346], ["Ga", 0.0026, 0.5023, 0.002], ["Ga", 0.1704, 0.8328, 1.0], ["Ga", 0.0018, 0.0006, 0.9983], ["Ga", 0.1724, 0.3337, 0.9986], ["Ga", 0.3308, 0.6634, 0.9993], ["Ga", 0.3311, 0.1619, 0.9969], ["Ga", 0.4963, 0.4942, 0.9988], ["Ga", 0.6645, 0.8283, 0.0106], ["Ga", 0.5064, 0.0037, 0.9981], ["Ga", 0.6708, 0.3367, 0.0], ["Ga", 0.8405, 0.6693, 0.0005], ["Ga", 0.8398, 0.1796, 0.0016], ["N", 0.1691, 0.6684, 0.0144], ["N", 0.3381, 0.0001, 0.0122], ["N", 0.167, 0.1645, 0.0124], ["N", 0.3357, 0.5004, 0.0133], ["N", 0.4986, 0.8328, 0.0134], ["N", 0.4979, 0.3292, 0.0124], ["N", 0.6679, 0.662, 0.0134], ["N", 0.833, 0.0015, 0.0128], ["N", 0.6685, 0.1689, 0.0137], ["N", 0.8357, 0.5029, 0.0145], ["N", 0.0041, 0.8369, 0.0133], ["N", 0.0084, 0.3377, 0.0144], ["Ga", 0.1669, 0.6671, 0.0546], ["Ga", 0.3339, 0.0008, 0.0534], ["Ga", 0.1677, 0.1669, 0.0534], ["Ga", 0.3333, 0.4998, 0.0539], ["Ga", 0.4962, 0.8335, 0.0551], ["Ga", 0.4991, 0.3317, 0.0534], ["Ga", 0.6665, 0.6622, 0.0554], ["Ga", 0.8368, 0.0034, 0.0551], ["Ga", 0.6663, 0.167, 0.0543], ["Ga", 0.8336, 0.4998, 0.0547], ["Ga", 0.0011, 0.8341, 0.0541], ["Ga", 0.0024, 0.3347, 0.0547], ["N", 0.0, 0.5, 0.0677], ["N", 0.1667, 0.8333, 0.0677], ["N", 0.0, 0.0, 0.0677], ["N", 0.1667, 0.3333, 0.0677], ["N", 0.3333, 0.6667, 0.0677], ["N", 0.3333, 0.1667, 0.0677], ["N", 0.5, 0.5, 0.0677], ["N", 0.6667, 0.8333, 0.0677], ["N", 0.5, 0.0, 0.0677], ["N", 0.6667, 0.3333, 0.0677], ["N", 0.8333, 0.6667, 0.0677], ["N", 0.8333, 0.1667, 0.0677], ["Ga", 0.0, 0.5, 0.1086], ["Ga", 0.1667, 0.8333, 0.1086], ["Ga", 0.0, 0.0, 0.1086], ["Ga", 0.1667, 0.3333, 0.1086], ["Ga", 0.3333, 0.6667, 0.1086], ["Ga", 0.3333, 0.1667, 0.1086], ["Ga", 0.5, 0.5, 0.1086], ["Ga", 0.6667, 0.8333, 0.1086], ["Ga", 0.5, 0.0, 0.1086], ["Ga", 0.6667, 0.3333, 0.1086], ["Ga", 0.8333, 0.6667, 0.1086], ["Ga", 0.8333, 0.1667, 0.1086], ["N", 0.1667, 0.6667, 0.1219], ["N", 0.3333, 1.0, 0.1219], ["N", 0.1667, 0.1667, 0.1219], ["N", 0.3333, 0.5, 0.1219], ["N", 0.5, 0.8333, 0.1219], ["N", 0.5, 0.3333, 0.1219], ["N", 0.6667, 0.6667, 0.1219], ["N", 0.8333, 1.0, 0.1219], ["N", 0.6667, 0.1667, 0.1219], ["N", 0.8333, 0.5, 0.1219], ["N", 0.0, 0.8333, 0.1219], ["N", 1.0, 0.3333, 0.1219], ["Ga", 0.1667, 0.6667, 0.1628], ["Ga", 0.3333, 1.0, 0.1628], ["Ga", 0.1667, 0.1667, 0.1628], ["Ga", 0.3333, 0.5, 0.1628], ["Ga", 0.5, 0.8333, 0.1628], ["Ga", 0.5, 0.3333, 0.1628], ["Ga", 0.6667, 0.6667, 0.1628], ["Ga", 0.8333, 1.0, 0.1628], ["Ga", 0.6667, 0.1667, 0.1628], ["Ga", 0.8333, 0.5, 0.1628], ["Ga", 0.0, 0.8333, 0.1628], ["Ga", 1.0, 0.3333, 0.1628], ["N", 0.0, 0.5, 0.1762], ["N", 0.1667, 0.8333, 0.1762], ["N", 0.0, 0.0, 0.1762], ["N", 0.1667, 0.3333, 0.1762], ["N", 0.3333, 0.6667, 0.1762], ["N", 0.3333, 0.1667, 0.1762], ["N", 0.5, 0.5, 0.1762], ["N", 0.6667, 0.8333, 0.1762], ["N", 0.5, 0.0, 0.1762], ["N", 0.6667, 0.3333, 0.1762], ["N", 0.8333, 0.6667, 0.1762], ["N", 0.8333, 0.1667, 0.1762], ["Ga", 0.0, 0.5, 0.2171], ["Ga", 0.1667, 0.8333, 0.2171], ["Ga", 0.0, 0.0, 0.2171], ["Ga", 0.1667, 0.3333, 0.2171], ["Ga", 0.3333, 0.6667, 0.2171], ["Ga", 0.3333, 0.1667, 0.2171], ["Ga", 0.5, 0.5, 0.2171], ["Ga", 0.6667, 0.8333, 0.2171], ["Ga", 0.5, 0.0, 0.2171], ["Ga", 0.6667, 0.3333, 0.2171], ["Ga", 0.8333, 0.6667, 0.2171], ["Ga", 0.8333, 0.1667, 0.2171], ["N", 0.1667, 0.6667, 0.2305], ["N", 0.3333, 1.0, 0.2305], ["N", 0.1667, 0.1667, 0.2305], ["N", 0.3333, 0.5, 0.2305], ["N", 0.5, 0.8333, 0.2305], ["N", 0.5, 0.3333, 0.2305], ["N", 0.6667, 0.6667, 0.2305], ["N", 0.8333, 1.0, 0.2305], ["N", 0.6667, 0.1667, 0.2305], ["N", 0.8333, 0.5, 0.2305], ["N", 0.0, 0.8333, 0.2305], ["N", 1.0, 0.3333, 0.2305], ["H", 0.3333, 1.0, 0.2518], ["H", 0.1667, 0.1667, 0.2518], ["H", 0.3333, 0.5, 0.2518], ["H", 0.5, 0.8333, 0.2518], ["H", 0.6667, 0.6667, 0.2518], ["H", 0.6667, 0.1667, 0.2518], ["H", 0.8333, 0.5, 0.2518], ["H", 0.0, 0.8333, 0.2518], ["H", 1.0, 0.3333, 0.2518], ["O", 0.983, 0.6053, 0.9119], ["Pr", 0.3501, 0.5642, 0.7839], ["Pr", 0.7681, 0.9703, 0.8105], ["Pr", 0.1376, 0.2458, 0.8238], ["Pr", 0.4646, 0.1765, 0.6579], ["O", 0.4896, 0.991, 0.6297], ["O", 0.0889, 0.3929, 0.909], ["O", 0.7537, 0.6228, 0.8587], ["Pr", 0.1435, 0.161, 0.9241], ["O", 0.2425, 0.1125, 0.8196], ["O", 0.1443, 0.3083, 0.6254], ["Mg", 0.6875, 0.3028, 0.7284], ["Pr", 0.3931, 0.7476, 0.8471], ["O", 0.0961, 0.266, 0.7042], ["Pr", 0.5325, 0.7737, 0.7028], ["Mg", 0.8502, 0.5143, 0.9435], ["Mg", 0.658, 0.6787, 0.6405], ["O", 0.025, 0.6399, 0.6852], ["O", 0.7564, 0.6855, 0.7317], ["Pr", 0.922, 0.2222, 0.8783], ["O", 0.5301, 0.1035, 0.7287], ["O", 0.5002, 0.498, 0.9606], ["O", 0.3622, 0.3512, 0.905], ["O", 0.6928, 0.3601, 0.9625], ["O", 0.6885, 0.5139, 0.9134], ["Mg", 0.1772, 0.1339, 0.6927], ["O", 0.3662, 0.2929, 0.6849], ["O", 0.1635, 0.8202, 0.9613], ["O", 0.3166, 0.6643, 0.9616], ["O", 0.6759, 0.9472, 0.8554], ["O", 0.4564, 0.1218, 0.8957], ["Pr", 0.108, 0.2112, 0.7494], ["O", 0.1112, 0.3834, 0.7791], ["Mg", 0.6995, 0.0808, 0.7232], ["O", 0.2751, 0.7209, 0.7978], ["O", 0.704, 0.0165, 0.6846], ["O", 0.9041, 0.5428, 0.8014], ["O", 0.533, 0.0003, 0.96], ["Pr", 0.7396, 0.9729, 0.9492], ["Pr", 0.8249, 0.4917, 0.6546], ["Mg", 0.016, 0.8401, 0.9435], ["O", 0.6516, 0.32, 0.6267], ["Pr", 0.8602, 0.3252, 0.7887], ["Mg", 0.0176, 0.3509, 0.9477], ["Mg", 0.8471, 0.6629, 0.8229], ["O", 0.5079, 0.5063, 0.6246], ["O", 0.3828, 0.4276, 0.8178], ["O", 0.2219, 0.9836, 0.6725], ["Pr", 0.0613, 0.4705, 0.7084], ["O", 0.8005, 0.7471, 0.7909], ["O", 0.9758, 0.9837, 0.9599], ["Pr", 0.4705, 0.929, 0.7741], ["Pr", 0.596, 0.1421, 0.8559], ["O", 0.3212, 0.6432, 0.6265], ["O", 0.3769, 0.9396, 0.8491], ["Mg", 0.9874, 0.333, 0.6345], ["O", 0.3382, 0.035, 0.7735], ["O", 0.3192, 0.1445, 0.9583], ["O", 0.566, 0.3105, 0.836], ["O", 0.6731, 0.8455, 0.6256], ["Mg", 0.8267, 0.6093, 0.7653], ["Pr", 0.3699, 0.5582, 0.9255], ["Mg", 0.0955, 0.6466, 0.8184], ["Pr", 0.4628, 0.2676, 0.7935], ["O", 0.9999, 0.5009, 0.9635], ["O", 0.6595, 0.9194, 0.7456], ["O", 0.3556, 0.2943, 0.7516], ["O", 0.1413, 0.8299, 0.6211], ["O", 0.8313, 0.6861, 0.6277], ["O", 0.1534, 0.5774, 0.8504], ["Pr", 0.1945, 0.9809, 0.8611], ["Pr", 0.0786, 0.9863, 0.6363], ["O", 0.5719, 0.6266, 0.6786], ["O", 0.8441, 0.2706, 0.7374], ["O", 0.4792, 0.6273, 0.7429], ["O", 0.6299, 0.7538, 0.9269], ["O", 0.7898, 0.3316, 0.879], ["Pr", 0.3311, 0.458, 0.6546], ["Pr", 0.5167, 0.2967, 0.9314], ["O", 0.0049, 0.5102, 0.6247], ["O", 0.1478, 0.0332, 0.7296], ["O", 0.0511, 0.7994, 0.8293], ["O", 0.6721, 0.407, 0.7597], ["Mg", 0.675, 0.7574, 0.7605], ["O", 0.6446, 0.1049, 0.7996], ["Pr", 0.2305, 0.7521, 0.6531], ["O", 0.493, 0.6419, 0.8753], ["Mg", 0.3511, 0.1079, 0.7361], ["O", 0.175, 0.3337, 0.9601], ["O", 0.8491, 0.6791, 0.9615], ["O", 0.8529, 0.0347, 0.9086], ["Mg", 0.6741, 0.6231, 0.9434], ["O", 0.9996, 0.0664, 0.7885], ["Mg", 0.1474, 0.6532, 0.9432], ["Pr", 0.9815, 0.8069, 0.7099], ["Pr", 0.0979, 0.915, 0.7852], ["O", 0.0209, 0.7356, 0.7508], ["O", 0.1339, 0.9507, 0.911], ["Mg", 0.6682, 0.0024, 0.6426], ["O", 0.9384, 0.3401, 0.673], ["O", 0.8595, 0.1932, 0.9634], ["O", 0.2915, 0.6206, 0.6887], ["O", 0.5486, 0.7829, 0.7997], ["Mg", 0.916, 0.1465, 0.6807], ["Pr", 0.3523, 0.9406, 0.9279], ["Mg", 0.109, 0.5656, 0.8896], ["O", 0.9875, 0.0145, 0.676], ["Mg", 0.8202, 0.523, 0.8853], ["O", 0.6675, 0.3784, 0.6929], ["Pr", 0.4999, 0.4438, 0.8628], ["Pr", 0.5403, 0.4655, 0.7186], ["O", 0.3086, 0.1593, 0.6241], ["Pr", 0.7286, 0.8052, 0.8831], ["O", 0.9063, 0.2127, 0.8277], ["O", 0.095, 0.1457, 0.8679], ["O", 0.8343, 0.1528, 0.625], ["O", 0.2789, 0.7153, 0.9081]]}, "structure_after_r2scan": {"lattice_angstrom": [[9.567, 5.524, 0.0], [-9.567, 5.524, 0.0], [0.0, 0.0, 47.846]], "sites_fractional": [["Ga", 0.9997, 0.5047, 0.5858], ["Ga", 0.1653, 0.8309, 0.5847], ["Ga", 0.9935, 0.9992, 0.5748], ["Ga", 0.1652, 0.332, 0.5877], ["Ga", 0.3307, 0.6632, 0.5891], ["Ga", 0.3367, 0.1691, 0.5863], ["Ga", 0.4982, 0.4988, 0.5872], ["Ga", 0.6615, 0.8324, 0.5879], ["Ga", 0.495, 0.9978, 0.5911], ["Ga", 0.6647, 0.3326, 0.5886], ["Ga", 0.8293, 0.6671, 0.5889], ["Ga", 0.8288, 0.1644, 0.5869], ["N", 0.1681, 0.6668, 0.5725], ["N", 0.3338, 0.0003, 0.5736], ["N", 0.1656, 0.1661, 0.5726], ["N", 0.3303, 0.4974, 0.5736], ["N", 0.4955, 0.8333, 0.5747], ["N", 0.5005, 0.3343, 0.5731], ["N", 0.6653, 0.6682, 0.5736], ["N", 0.8261, 0.9984, 0.5718], ["N", 0.661, 0.1635, 0.5745], ["N", 0.8299, 0.5019, 0.5738], ["N", 0.9955, 0.8312, 0.5724], ["N", 0.9978, 0.3323, 0.5736], ["Ga", 0.1677, 0.6659, 0.5322], ["Ga", 0.3352, 0.0004, 0.5328], ["Ga", 0.1703, 0.1705, 0.5312], ["Ga", 0.3335, 0.5007, 0.533], ["Ga", 0.4984, 0.8336, 0.5336], ["Ga", 0.5014, 0.3346, 0.5326], ["Ga", 0.6666, 0.6669, 0.533], ["Ga", 0.8282, 0.9997, 0.5308], ["Ga", 0.6645, 0.1659, 0.5334], ["Ga", 0.8321, 0.4998, 0.533], ["Ga", 0.999, 0.8291, 0.5311], ["Ga", 0.9999, 0.3333, 0.5328], ["N", 0.0, 0.5, 0.5188], ["N", 0.1667, 0.8333, 0.5188], ["N", 0.0, 0.0, 0.5188], ["N", 0.1667, 0.3333, 0.5188], ["N", 0.3333, 0.6667, 0.5188], ["N", 0.3333, 0.1667, 0.5188], ["N", 0.5, 0.5, 0.5188], ["N", 0.6667, 0.8333, 0.5188], ["N", 0.5, 0.0, 0.5188], ["N", 0.6667, 0.3333, 0.5188], ["N", 0.8333, 0.6667, 0.5188], ["N", 0.8333, 0.1667, 0.5188], ["Ga", 0.0, 0.5, 0.4778], ["Ga", 0.1667, 0.8333, 0.4778], ["Ga", 0.0, 0.0, 0.4778], ["Ga", 0.1667, 0.3333, 0.4778], ["Ga", 0.3333, 0.6667, 0.4778], ["Ga", 0.3333, 0.1667, 0.4778], ["Ga", 0.5, 0.5, 0.4778], ["Ga", 0.6667, 0.8333, 0.4778], ["Ga", 0.5, 0.0, 0.4778], ["Ga", 0.6667, 0.3333, 0.4778], ["Ga", 0.8333, 0.6667, 0.4778], ["Ga", 0.8333, 0.1667, 0.4778], ["N", 0.1667, 0.6667, 0.4645], ["N", 0.3333, 1.0, 0.4645], ["N", 0.1667, 0.1667, 0.4645], ["N", 0.3333, 0.5, 0.4645], ["N", 0.5, 0.8333, 0.4645], ["N", 0.5, 0.3333, 0.4645], ["N", 0.6667, 0.6667, 0.4645], ["N", 0.8333, 1.0, 0.4645], ["N", 0.6667, 0.1667, 0.4645], ["N", 0.8333, 0.5, 0.4645], ["N", 0.0, 0.8333, 0.4645], ["N", 1.0, 0.3333, 0.4645], ["Ga", 0.1667, 0.6667, 0.4236], ["Ga", 0.3333, 1.0, 0.4236], ["Ga", 0.1667, 0.1667, 0.4236], ["Ga", 0.3333, 0.5, 0.4236], ["Ga", 0.5, 0.8333, 0.4236], ["Ga", 0.5, 0.3333, 0.4236], ["Ga", 0.6667, 0.6667, 0.4236], ["Ga", 0.8333, 1.0, 0.4236], ["Ga", 0.6667, 0.1667, 0.4236], ["Ga", 0.8333, 0.5, 0.4236], ["Ga", 0.0, 0.8333, 0.4236], ["Ga", 1.0, 0.3333, 0.4236], ["N", 0.0, 0.5, 0.4102], ["N", 0.1667, 0.8333, 0.4102], ["N", 0.0, 0.0, 0.4102], ["N", 0.1667, 0.3333, 0.4102], ["N", 0.3333, 0.6667, 0.4102], ["N", 0.3333, 0.1667, 0.4102], ["N", 0.5, 0.5, 0.4102], ["N", 0.6667, 0.8333, 0.4102], ["N", 0.5, 0.0, 0.4102], ["N", 0.6667, 0.3333, 0.4102], ["N", 0.8333, 0.6667, 0.4102], ["N", 0.8333, 0.1667, 0.4102], ["Ga", 0.0, 0.5, 0.3693], ["Ga", 0.1667, 0.8333, 0.3693], ["Ga", 0.0, 0.0, 0.3693], ["Ga", 0.1667, 0.3333, 0.3693], ["Ga", 0.3333, 0.6667, 0.3693], ["Ga", 0.3333, 0.1667, 0.3693], ["Ga", 0.5, 0.5, 0.3693], ["Ga", 0.6667, 0.8333, 0.3693], ["Ga", 0.5, 0.0, 0.3693], ["Ga", 0.6667, 0.3333, 0.3693], ["Ga", 0.8333, 0.6667, 0.3693], ["Ga", 0.8333, 0.1667, 0.3693], ["N", 0.1667, 0.6667, 0.3559], ["N", 0.3333, 1.0, 0.3559], ["N", 0.1667, 0.1667, 0.3559], ["N", 0.3333, 0.5, 0.3559], ["N", 0.5, 0.8333, 0.3559], ["N", 0.5, 0.3333, 0.3559], ["N", 0.6667, 0.6667, 0.3559], ["N", 0.8333, 1.0, 0.3559], ["N", 0.6667, 0.1667, 0.3559], ["N", 0.8333, 0.5, 0.3559], ["N", 0.0, 0.8333, 0.3559], ["N", 1.0, 0.3333, 0.3559], ["H", 0.3333, 1.0, 0.3346], ["H", 0.1667, 0.1667, 0.3346], ["H", 0.3333, 0.5, 0.3346], ["H", 0.5, 0.8333, 0.3346], ["H", 0.6667, 0.6667, 0.3346], ["H", 0.6667, 0.1667, 0.3346], ["H", 0.8333, 0.5, 0.3346], ["H", 0.0, 0.8333, 0.3346], ["H", 1.0, 0.3333, 0.3346], ["Ga", 0.004, 0.5035, 0.0015], ["Ga", 0.1725, 0.8344, 0.9996], ["Ga", 0.0044, 0.0011, 0.9978], ["Ga", 0.1735, 0.3335, 0.998], ["Ga", 0.3312, 0.6629, 0.999], ["Ga", 0.3343, 0.1635, 0.9962], ["Ga", 0.4973, 0.4956, 0.9979], ["Ga", 0.6651, 0.8296, 0.01], ["Ga", 0.509, 0.0034, 0.9976], ["Ga", 0.6715, 0.3379, 0.9991], ["Ga", 0.8427, 0.6704, 0.9999], ["Ga", 0.8411, 0.183, 0.001], ["N", 0.1703, 0.6696, 0.0142], ["N", 0.3407, 0.0016, 0.0119], ["N", 0.1693, 0.1651, 0.0121], ["N", 0.3366, 0.5001, 0.0131], ["N", 0.4987, 0.8322, 0.0136], ["N", 0.4994, 0.3312, 0.0121], ["N", 0.6696, 0.6635, 0.0129], ["N", 0.8344, 0.003, 0.012], ["N", 0.6695, 0.1703, 0.0135], ["N", 0.8369, 0.5036, 0.0141], ["N", 0.0058, 0.8377, 0.0132], ["N", 0.0106, 0.3394, 0.0142], ["Ga", 0.1669, 0.6673, 0.0543], ["Ga", 0.3344, 0.0011, 0.053], ["Ga", 0.1681, 0.1672, 0.0531], ["Ga", 0.3333, 0.4995, 0.0535], ["Ga", 0.496, 0.8333, 0.0548], ["Ga", 0.4991, 0.332, 0.053], ["Ga", 0.6666, 0.6623, 0.0549], ["Ga", 0.837, 0.0036, 0.0546], ["Ga", 0.6662, 0.1673, 0.0539], ["Ga", 0.8336, 0.4998, 0.0543], ["Ga", 0.0014, 0.8342, 0.0538], ["Ga", 0.0028, 0.3351, 0.0544], ["N", 0.0, 0.5, 0.0677], ["N", 0.1667, 0.8333, 0.0677], ["N", 0.0, 0.0, 0.0677], ["N", 0.1667, 0.3333, 0.0677], ["N", 0.3333, 0.6667, 0.0677], ["N", 0.3333, 0.1667, 0.0677], ["N", 0.5, 0.5, 0.0677], ["N", 0.6667, 0.8333, 0.0677], ["N", 0.5, 0.0, 0.0677], ["N", 0.6667, 0.3333, 0.0677], ["N", 0.8333, 0.6667, 0.0677], ["N", 0.8333, 0.1667, 0.0677], ["Ga", 0.0, 0.5, 0.1086], ["Ga", 0.1667, 0.8333, 0.1086], ["Ga", 0.0, 0.0, 0.1086], ["Ga", 0.1667, 0.3333, 0.1086], ["Ga", 0.3333, 0.6667, 0.1086], ["Ga", 0.3333, 0.1667, 0.1086], ["Ga", 0.5, 0.5, 0.1086], ["Ga", 0.6667, 0.8333, 0.1086], ["Ga", 0.5, 0.0, 0.1086], ["Ga", 0.6667, 0.3333, 0.1086], ["Ga", 0.8333, 0.6667, 0.1086], ["Ga", 0.8333, 0.1667, 0.1086], ["N", 0.1667, 0.6667, 0.1219], ["N", 0.3333, 1.0, 0.1219], ["N", 0.1667, 0.1667, 0.1219], ["N", 0.3333, 0.5, 0.1219], ["N", 0.5, 0.8333, 0.1219], ["N", 0.5, 0.3333, 0.1219], ["N", 0.6667, 0.6667, 0.1219], ["N", 0.8333, 1.0, 0.1219], ["N", 0.6667, 0.1667, 0.1219], ["N", 0.8333, 0.5, 0.1219], ["N", 0.0, 0.8333, 0.1219], ["N", 1.0, 0.3333, 0.1219], ["Ga", 0.1667, 0.6667, 0.1628], ["Ga", 0.3333, 1.0, 0.1628], ["Ga", 0.1667, 0.1667, 0.1628], ["Ga", 0.3333, 0.5, 0.1628], ["Ga", 0.5, 0.8333, 0.1628], ["Ga", 0.5, 0.3333, 0.1628], ["Ga", 0.6667, 0.6667, 0.1628], ["Ga", 0.8333, 1.0, 0.1628], ["Ga", 0.6667, 0.1667, 0.1628], ["Ga", 0.8333, 0.5, 0.1628], ["Ga", 0.0, 0.8333, 0.1628], ["Ga", 1.0, 0.3333, 0.1628], ["N", 0.0, 0.5, 0.1762], ["N", 0.1667, 0.8333, 0.1762], ["N", 0.0, 0.0, 0.1762], ["N", 0.1667, 0.3333, 0.1762], ["N", 0.3333, 0.6667, 0.1762], ["N", 0.3333, 0.1667, 0.1762], ["N", 0.5, 0.5, 0.1762], ["N", 0.6667, 0.8333, 0.1762], ["N", 0.5, 0.0, 0.1762], ["N", 0.6667, 0.3333, 0.1762], ["N", 0.8333, 0.6667, 0.1762], ["N", 0.8333, 0.1667, 0.1762], ["Ga", 0.0, 0.5, 0.2171], ["Ga", 0.1667, 0.8333, 0.2171], ["Ga", 0.0, 0.0, 0.2171], ["Ga", 0.1667, 0.3333, 0.2171], ["Ga", 0.3333, 0.6667, 0.2171], ["Ga", 0.3333, 0.1667, 0.2171], ["Ga", 0.5, 0.5, 0.2171], ["Ga", 0.6667, 0.8333, 0.2171], ["Ga", 0.5, 0.0, 0.2171], ["Ga", 0.6667, 0.3333, 0.2171], ["Ga", 0.8333, 0.6667, 0.2171], ["Ga", 0.8333, 0.1667, 0.2171], ["N", 0.1667, 0.6667, 0.2305], ["N", 0.3333, 1.0, 0.2305], ["N", 0.1667, 0.1667, 0.2305], ["N", 0.3333, 0.5, 0.2305], ["N", 0.5, 0.8333, 0.2305], ["N", 0.5, 0.3333, 0.2305], ["N", 0.6667, 0.6667, 0.2305], ["N", 0.8333, 1.0, 0.2305], ["N", 0.6667, 0.1667, 0.2305], ["N", 0.8333, 0.5, 0.2305], ["N", 0.0, 0.8333, 0.2305], ["N", 1.0, 0.3333, 0.2305], ["H", 0.3333, 1.0, 0.2518], ["H", 0.1667, 0.1667, 0.2518], ["H", 0.3333, 0.5, 0.2518], ["H", 0.5, 0.8333, 0.2518], ["H", 0.6667, 0.6667, 0.2518], ["H", 0.6667, 0.1667, 0.2518], ["H", 0.8333, 0.5, 0.2518], ["H", 0.0, 0.8333, 0.2518], ["H", 1.0, 0.3333, 0.2518], ["O", 0.99, 0.6181, 0.9119], ["Pr", 0.365, 0.5832, 0.7841], ["Pr", 0.7793, 0.9937, 0.8101], ["Pr", 0.1518, 0.2638, 0.8234], ["Pr", 0.4799, 0.1982, 0.6588], ["O", 0.4908, 0.9948, 0.6311], ["O", 0.1008, 0.4079, 0.9085], ["O", 0.7648, 0.6438, 0.859], ["Pr", 0.1481, 0.167, 0.9222], ["O", 0.2567, 0.133, 0.8187], ["O", 0.1508, 0.3134, 0.6263], ["Mg", 0.6984, 0.318, 0.7283], ["Pr", 0.4026, 0.7632, 0.846], ["O", 0.1066, 0.2822, 0.7041], ["Pr", 0.5424, 0.7841, 0.7044], ["Mg", 0.8525, 0.5156, 0.9428], ["Mg", 0.6586, 0.6802, 0.641], ["O", 0.036, 0.6573, 0.685], ["O", 0.7718, 0.7074, 0.7299], ["Pr", 0.9324, 0.2324, 0.8777], ["O", 0.541, 0.119, 0.7286], ["O", 0.5025, 0.5028, 0.9597], ["O", 0.3706, 0.3628, 0.9037], ["O", 0.6917, 0.364, 0.9618], ["O", 0.692, 0.5201, 0.9123], ["Mg", 0.1879, 0.1506, 0.6936], ["O", 0.3753, 0.3077, 0.6849], ["O", 0.1679, 0.8255, 0.961], ["O", 0.3135, 0.6584, 0.9616], ["O", 0.7044, 0.9813, 0.8566], ["O", 0.4618, 0.1275, 0.8951], ["Pr", 0.1281, 0.2349, 0.7497], ["O", 0.1265, 0.405, 0.7791], ["Mg", 0.7085, 0.0934, 0.7247], ["O", 0.2847, 0.7364, 0.7961], ["O", 0.7113, 0.022, 0.6861], ["O", 0.9136, 0.5595, 0.8015], ["O", 0.5394, 0.9951, 0.96], ["Pr", 0.7562, 0.9824, 0.9487], ["Pr", 0.8394, 0.503, 0.6545], ["Mg", 0.0212, 0.8417, 0.9414], ["O", 0.6588, 0.3298, 0.6268], ["Pr", 0.8814, 0.3462, 0.789], ["Mg", 0.0244, 0.3574, 0.9469], ["Mg", 0.8599, 0.6837, 0.823], ["O", 0.5039, 0.511, 0.6251], ["O", 0.3938, 0.4447, 0.8177], ["O", 0.2406, 0.9953, 0.6735], ["Pr", 0.0644, 0.4808, 0.7084], ["O", 0.813, 0.7664, 0.7906], ["O", 0.9802, 0.9848, 0.9594], ["Pr", 0.4806, 0.9474, 0.7767], ["Pr", 0.6096, 0.1596, 0.855], ["O", 0.32, 0.6519, 0.6272], ["O", 0.3938, 0.961, 0.8454], ["Mg", 0.9891, 0.3328, 0.6348], ["O", 0.3522, 0.0569, 0.7739], ["O", 0.3292, 0.1476, 0.9575], ["O", 0.5799, 0.3305, 0.8363], ["O", 0.6729, 0.8471, 0.6259], ["Mg", 0.8409, 0.6263, 0.7652], ["Pr", 0.3787, 0.5692, 0.9241], ["Mg", 0.1085, 0.668, 0.8174], ["Pr", 0.4749, 0.2867, 0.7936], ["O", 0.0029, 0.5052, 0.9632], ["O", 0.666, 0.9351, 0.7484], ["O", 0.3683, 0.316, 0.7512], ["O", 0.1394, 0.8271, 0.6222], ["O", 0.8277, 0.6812, 0.6277], ["O", 0.1648, 0.5968, 0.8495], ["Pr", 0.2153, 0.0027, 0.8601], ["Pr", 0.0995, 0.9999, 0.6376], ["O", 0.5719, 0.6325, 0.6789], ["O", 0.8576, 0.2895, 0.7377], ["O", 0.4971, 0.6429, 0.744], ["O", 0.6371, 0.7625, 0.9271], ["O", 0.8008, 0.3426, 0.8801], ["Pr", 0.3343, 0.4739, 0.6563], ["Pr", 0.5182, 0.3042, 0.9295], ["O", 1.0, 0.5034, 0.6236], ["O", 0.1597, 0.0499, 0.7303], ["O", 0.0651, 0.821, 0.8289], ["O", 0.6799, 0.4276, 0.7582], ["Mg", 0.6946, 0.7762, 0.7596], ["O", 0.6636, 0.1292, 0.8002], ["Pr", 0.2523, 0.7791, 0.6554], ["O", 0.5005, 0.6608, 0.8753], ["Mg", 0.3636, 0.124, 0.7363], ["O", 0.1749, 0.3297, 0.9597], ["O", 0.8531, 0.6817, 0.961], ["O", 0.8775, 0.0493, 0.9088], ["Mg", 0.6783, 0.6278, 0.9428], ["O", 0.0097, 0.0865, 0.7878], ["Mg", 0.1518, 0.6578, 0.9429], ["Pr", 0.9984, 0.8239, 0.7102], ["Pr", 0.1099, 0.9377, 0.785], ["O", 0.0348, 0.7523, 0.7516], ["O", 0.1435, 0.959, 0.9096], ["Mg", 0.6723, 0.0057, 0.6434], ["O", 0.9406, 0.3455, 0.6731], ["O", 0.8629, 0.2041, 0.9632], ["O", 0.3026, 0.6388, 0.69], ["O", 0.5521, 0.8009, 0.8041], ["Mg", 0.9242, 0.1537, 0.682], ["Pr", 0.3579, 0.9484, 0.9282], ["Mg", 0.1183, 0.5806, 0.8889], ["O", 0.9991, 0.024, 0.6772], ["Mg", 0.8278, 0.5342, 0.8849], ["O", 0.6756, 0.3881, 0.6921], ["Pr", 0.5113, 0.4625, 0.8624], ["Pr", 0.5532, 0.4806, 0.7186], ["O", 0.3207, 0.1681, 0.6242], ["Pr", 0.7347, 0.8201, 0.8829], ["O", 0.9234, 0.2354, 0.8279], ["O", 0.1131, 0.1666, 0.8678], ["O", 0.8356, 0.1535, 0.625], ["O", 0.288, 0.7284, 0.9081]]}, "definitions": "The barrier for holes is the channel's valence edge less the insulator's, and that for electrons is the insulator's conduction edge less the channel's. By our own rule, the glass's valence edge passes over one filled level for every 20 anions, which in oxides usually puts it 0.2 to 0.7 eV under the highest, and with nitrogen can put it further. Its conduction edge passes over up to as many empty levels that are spread over fewer than ten atoms.", "run_times": ["r²SCAN and HSE06 on the channel's crystal in our DFT code (4 atoms): 11 s on 16 vCPUs (Intel Xeon).", "melt, quench and vibrations of the glass with PET-MAD, 6 runs (99 atoms): 1,389 to 1,573 s each on 4 vCPUs (AMD EPYC).", "r²SCAN relaxation of the glass in our DFT code, 6 runs (99 atoms): 199 to 1,887 s each on 16 vCPUs (Intel Xeon).", "levels of the glass in our DFT code, once with HSE06 and twice with dielectric-dependent PBE0, 6 runs (99 atoms): 348 to 487 s each on 16 vCPUs (Intel Xeon).", "melt and quench of the insulator on the channel with PET-MAD, 10 runs (285 atoms): 791 to 1,974 s each on 16 vCPUs (AMD EPYC, Intel Xeon).", "r²SCAN relaxation of the stack in our DFT code, 10 runs (375 atoms): 391 to 1,023 s each on 16 vCPUs (AMD EPYC, Intel Xeon)."]}